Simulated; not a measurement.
{"formula": "PbSe", "space_group": "Fm-3m", "property": "a first look at the mean thermal expansion and, from orthorhombic up, each axis's", "method": {"name": "quasi-harmonic phonons in a learned potential, starting from the crystal as relaxed in r²SCAN+rVV10", "program": "the learned potential PET-OMAD", "settings": {"potential": "PET-OMAD"}, "run_in": "PET-OMAD", "by_quantity": ["bulk modulus: PET-OMAD, Reuss's bound at 300 K, on a structure that the potential relaxed and DFT didn't", "Grüneisen parameter, linear thermal expansion: PET-OMAD, quasi-harmonic to first order, on a structure that the potential relaxed and DFT didn't, at 300 K", "heat capacity: PET-OMAD, quasi-harmonic to first order, at constant pressure, on a structure that the potential relaxed and DFT didn't, at 300 K"], "in_general": "The potential, not DFT, relaxes the crystal, whose phonons are calculated with it pulled and pushed. Grüneisen's relation gives the expansion, at the volume of 0 K. A potential's phonons can change erratically with strain. Which axis expands most is often wrong. The potential gives the forces and stresses. Our own scripts relax the crystal and take its compliance and force constants by finite differences, phonopy interpolates those, and the scripts sum over the modes.", "caveats": ["This first-order formula was chosen here over the full quasi-harmonic one because it matched measured expansions better, and this crystal may have been among those compared."]}, "values": {"mean_linear_thermal_expansion_at_300_K_by_a_learned_potential_in_10⁻⁶/K": 23.1, "mean_linear_thermal_expansion_from_300_to_1000_K_by_a_learned_potential_in_10⁻⁶/K": null, "mean_Grüneisen_parameter_at_300_K_by_a_learned_potential": 2.29, "thermal_pressure_coefficient_at_300_K_by_a_learned_potential_in_MPa/K": 3.28, "Reuss_bulk_modulus_at_300_K_by_a_learned_potential_in_GPa": "44.2 (and 47.9 at 0 K without vibrations)", "heat_capacity_at_constant_pressure_at_300_K_by_a_learned_potential_in_J/(K·mol_of_atoms)": 25.8, "thermal_expansion_along_a_at_300_K_by_a_learned_potential_in_10⁻⁶/K": 23.1, "thermal_expansion_along_b_at_300_K_by_a_learned_potential_in_10⁻⁶/K": 23.1, "thermal_expansion_along_c_at_300_K_by_a_learned_potential_in_10⁻⁶/K": 23.1}, "structure": {"cell": {"a": 6.14}, "sites": [["Pb", "4a", 0, 0, 0], ["Se", "4b", 0.5, 0.5, 0.5]], "relaxed_in": "r²SCAN+rVV10", "starting_structure": "a measured one from the Crystallography Open Database"}, "notes_on_the_results": {"notes": ["Thermal expansion, quasi-harmonic to first order, in the learned potential PET-OMAD, which learned PBEsol. The potential itself relaxed the crystal, to 28.43 Å³ per atom, and every value here is for that structure, which DFT didn't relax. The phonons are on a dense mesh, with the crystal pulled and pushed a little. It leaves out electrons, spins, defects, melting and other changes of phase, and any anharmonicity beyond the modes' shift with strain.", "At 300 K the mean linear coefficient is 23.1 × 10⁻⁶/K. The mean coefficient is 20.9 at 100 K, 22.8 at 200 K, 23.3 at 400 K, 23.3 at 500 K and 23.4 at 700 K. By 1000 K its mean length has changed by over 1.7%, beyond which this first-order theory isn't trusted. At face value, and if the crystal stays solid, it gives an average of 23.4 from 300 to 1000 K, which isn't counted as a result. The modes and the stiffness are kept as at 0 K, so a real crystal's coefficient usually rises further when hot.", "At 300 K the coefficient is the mean Grüneisen parameter, 2.29, times the heat capacity, 1.43 J/(K cm³), over three times the bulk modulus, 47.2 GPa by Reuss's bound, all at the volume that zero-point motion gives at 0 K. The first two multiply to the thermal pressure coefficient, by which the pressure rises at fixed volume: 3.28 MPa/K.", "The lowest third of the modes, at 37 cm⁻¹ on average and with 92% of their kinetic energy on Pb, have a Grüneisen parameter of 1.67, and add 5.7 × 10⁻⁶/K to the mean coefficient. For the middle third (49% on Se, and so perhaps on both sides of a gap in the spectrum) those are 3.09 and 10.4, and for the highest (116 cm⁻¹, 93% on Se) 2.11 and 7.0.", "Zero-point motion changes the static crystal's volume by +0.39%, and warming to 300 K by a further +1.76%. That takes the bulk modulus from the static crystal's 47.9 GPa to 44.2. The heat capacity at 300 K is 24.6 J/(K·mol of atoms) at constant volume, and 25.8 at constant pressure."]}, "run_times": {"this_calculation": ["The learned potential PET-OMAD, relaxation (2 atoms): 11 s on 4 vCPUs (AMD EPYC).", "The learned potential PET-OMAD, relaxation, and quasi-harmonic phonons in supercells (2-atom unit cell): 31 s on 4 vCPUs (AMD EPYC).", "Together these used 2.8 vCPU-minutes."]}}